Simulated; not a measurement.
{"property": "adsorption energy", "adsorbate": "C2H4", "adsorbate_name": "ethylene", "adsorbate_formula": "C2H4", "surface": "bare Cu₂O(111)", "series": ["Adsorption of C2H4 on bare oxides, changing the oxide"], "definition": "The energy of the slab with one adsorbate, less those of the relaxed clean slab and the free adsorbate, so that a negative one means binding. It has no zero-point, thermal or spin–orbit term.", "method": "Plane-wave PAW DFT, with a dipole correction and Gaussian smearing of 0.01 eV, extrapolated to none. r²SCAN+rVV10 relaxed the slabs at a cutoff of 570 eV with the Γ point. rev-vdW-DF2, RPBE-D3, HSE06-D3 and ωB97M-V are self-consistent single points on those structures, at 510 eV (570 for ωB97M-V). D3 is the dftd3 library's, with zero damping for RPBE and Becke–Johnson damping for HSE06. The free adsorbate is in a box, at Γ. The DFT code's cutoffs are the middle of a smooth edge, and its single points have its search for lower electronic states. The slab's runs have no spin, and that with the adsorbate was tested for a magnetic state.", "slab": "The slab was cut from the bulk crystal, with 4 trilayers, of which the lowest 2 are held. Its back is bare and relaxed. Its cell has 32 O and 64 Cu, and one adsorbate on one side, which is 0.81 per nm².", "search": "The learned potential PET-MAD with D3 proposed poses from 80 starts and 48 further moves. DFT took a few steps in 10 trials, and went on to relax 4. The search was for the whole molecule, and didn't look for its reactions, whose products may lie much lower. Starts were put in contact, so a barrier may lie between the gas and a structure here.", "known_errors": "Against 25 measured energies of small molecules on bare MgO, TiO₂ and ZnO, r²SCAN+rVV10 passed our check. It missed them by 0.12 eV on average (20% of their mean), always binding too strongly, and changes between like cases by 0.08 eV (23%). The other methods' errors in the energies were 9% in rev-vdW-DF2, 17% in RPBE-D3, 24% in HSE06-D3 and 19% in ωB97M-V. In 76 adsorptions of molecules on silicon and, less often, its oxide and nitride, mostly weak ones, the mean differences from our values corrected to CCSD(T) were 8% (0.05 eV) for r²SCAN+rVV10, 10% for rev-vdW-DF2, 12% for ωB97M-V, 15% for RPBE-D3 and 17% for HSE06-D3. In 70 random cases, two searches that were at least as thorough as this one differed by over 0.05 eV in five (by up to 1.2 eV, or about 50%), and in a sixth only one of them found a minimum with the molecule whole. So a lower structure is missed in a few per cent or more. In 25 cases, 1.3 to 2 times the area moved the energy by 0.02 eV on average (1%), and 0.19 at most. In 27 cases on nine crystalline faces, a slab half as thick again moved it by 0.01 eV on average (1%) and 0.08 at most, but on rutile TiO₂(110) the thickness moved it by up to 0.3 eV (12%).", "notes": ["This is the stoichiometric face, whose singly bonded Cu have sunk sideways, 1.6 Å from their sites, and move easily. A face without them may be more stable, and wasn't tried.", "Relaxed again without the adsorbate, the slab ended 0.12 eV below its first form in r²SCAN+rVV10, and the energies count from that lower one. The search was then made again on the lowered slab, and its counts are of that second one."], "adsorption_energy_eV": {"r²SCAN+rVV10": -1.45, "rev-vdW-DF2": -1.21, "RPBE-D3": -1.39, "HSE06-D3": -1.35, "ωB97M-V": -1.31}, "agreement": "The 5 functionals agree on the sign. They span 0.24 eV, or 17% of r²SCAN+rVV10's value.", "log10_of_the_desorption_rate_per_s": {"about": "Only an estimate, which takes the binding energy for the barrier. Its prefactor of 1e15 per second is assumed, and could be off by two or three powers of ten. Each 0.1 eV of error in the energy is about another, and r²SCAN+rVV10 mostly binds too strongly, so the true rate is probably higher, and may lie outside the range. A reaction may come first.", "150 °C": {"r²SCAN+rVV10": -2, "range_over_the_functionals": [-2, 1]}, "300 °C": {"r²SCAN+rVV10": 2, "range_over_the_functionals": [2, 4]}}, "in_r²SCAN+rVV10": {"geometry": {"about": "A bond here is a distance within 0.4 Å of the sum of two covalent radii, or 0.3 Å with H.", "binding": "2 of its C are each bonded to 1 Cu of the surface.", "bonds_to_the_surface": {"adsorbate C (which had bonds to 1 C and 2 H) to surface Cu (which had bonds to 1 O)": {"ang": [2.02, 2.05], "bond_index_ICOBI": [0.36, 0.32]}}, "height_of_its_lowest_C_over_the_outermost_O_ang": 1.41, "its_most_changed_bonds_free_and_adsorbed_ang": {"C–C": [[1.325, 1.377]], "C–H": [[1.083, 1.086], [1.084, 1.086], [1.083, 1.085], [1.084, 1.086]]}, "largest_move_in_the_slab_but_for_H_ang": {"Cu": 0.76}, "shortest_distance_to_its_periodic_images_ang": 8.94}, "parts_of_the_energy_eV": {"straining_the_slab": 0.34, "straining_the_adsorbate": 0.16, "joining_the_two_in_those_shapes": -1.95}, "rVV10's_term_within_the_whole_eV": -0.24, "bader_charges_e": {"net_on_the_adsorbate's_atoms": -0.01, "at_its_closest_bonds_before_and_after": {"adsorbate C (which had bonds to 1 C and 2 H)": [-0.03, -0.12], "surface Cu (which had bonds to 1 O)": [0.33, 0.56]}}, "dipole_of_the_free_adsorbate_debye": 0.0, "shift_of_the_vacuum_level_on_adsorption_eV": -0.36, "vibrations": {"about": "Harmonic and unscaled. The slab is fixed but for atoms bonded to the adsorbate (unless 6.5 or more times as heavy as their partner), so some modes are partly the slab's. The zero-point change is with all of it fixed. The adsorbed list has only modes with over 12% of their kinetic energy on the adsorbate. Modes against the surface are rough, and those under 100 cm⁻¹ aren't listed.", "free_per_cm": [3224, 3194, 3133, 3119, 1683, 1470, 1380, 1245, 1078, 973, 967, 831], "adsorbed_per_cm": [3203, 3174, 3101, 3089, 1549, 1443, 1283, 1220, 989, 962, 941, 809, 545, 392, 368, 179, 128, 107], "change_of_zero_point_energy_on_adsorption_eV": 0.06}, "structure": {"about": "In Å, from the slab's nearest atom, with z along the outward normal.", "cell_ang": [[11.965, 0.0, 0.0], [-5.982, 10.362, 0.0], [0.0, 0.0, 30.0]], "adsorbate": ["C 0.21 0.92 1.83", "C -0.17 -0.40 1.98", "H 1.25 1.22 1.91", "H -0.52 1.72 1.86", "H -1.20 -0.68 2.14", "H 0.58 -1.15 2.19"], "nearest_atoms_of_the_slab": ["Cu 0.00 0.00 0.00", "O -2.75 -1.62 0.31", "Cu -1.43 3.14 -0.25", "Cu 2.96 0.83 -0.19", "Cu 1.71 -2.03 -0.32", "O -0.17 4.23 0.44", "O 2.88 -0.86 0.41", "Cu -2.71 0.07 -0.32", "Cu -1.22 -2.37 -0.32", "Cu 1.36 3.56 -0.27", "O -2.75 1.89 -0.59", "O 2.92 2.62 -0.63", "O 0.37 -3.27 -0.59", "O 0.32 0.53 -1.79"]}}, "orbital_levels_from_the_vacuum_eV": {"about": "A thin slab's edges differ from a thick crystal's, and may be those of either face. An empty level within 1.2 eV of the vacuum is left out.", "r²SCAN+rVV10": {"free_adsorbate": {"highest_filled": -6.95}, "clean_slab_on_the_mesh": {"highest_filled": -5.03, "lowest_empty": -4.17}, "with_the_adsorbate_on_the_mesh": {"highest_filled": -4.67, "lowest_empty": -3.76, "shares_of_those_on_the_adsorbate": [0.0, 0.01]}}, "HSE06": {"free_adsorbate": {"highest_filled": -7.51}, "clean_slab_on_the_mesh": {"highest_filled": -5.62, "lowest_empty": -3.61}, "with_the_adsorbate_on_the_mesh": {"highest_filled": -5.25, "lowest_empty": -3.2, "shares_of_those_on_the_adsorbate": [0.0, 0.02]}}}, "runs_below": "They are those on the slab with its adsorbate, and any that ran out of memory. The references' had like inputs, and are left out with their warnings. The first steps were stopped after six on purpose, which the DFT code can call a failure.", "run_times": ["search for poses with the learned potential PET-MAD-S 1.6.0 and D3, 2 runs (102 atoms): 869 to 1,618 s each on 16 vCPUs (AMD EPYC, Intel Xeon).", "r²SCAN+rVV10 first steps from several poses in the DFT code, 6 runs (102 atoms): 358 to 1,286 s each on 8 vCPUs (Intel Xeon).", "r²SCAN+rVV10 relaxation, 7 runs (102 atoms): 48 to 553 s each on 8 vCPUs (AMD EPYC, Intel Xeon).", "r²SCAN+rVV10 forces at displaced structures, for vibrations, in the DFT code, 2 runs (102 atoms): 1,602 to 2,316 s each on 8 vCPUs (AMD EPYC, Intel Xeon).", "r²SCAN+rVV10 single point, 3 runs (102 atoms): 539 to 1,210 s each on 8 vCPUs (AMD EPYC, Intel Xeon).", "rev-vdW-DF2 and RPBE single points (102 atoms): 59 s on 8 vCPUs (AMD EPYC).", "HSE06 single point (102 atoms): 837 s on 8 vCPUs (Intel Xeon).", "run in the DFT code that needed more memory: 1,185 s on 8 vCPUs (Intel Xeon).", "ωB97M-V single point (102 atoms): 1,045 s on 16 vCPUs (AMD EPYC)."]}